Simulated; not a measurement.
{"material": "VB₂ on ZnO(10-10)", "family": "contacts to zinc oxide and gallium oxide", "design": {"semiconductor": "ZnO", "face": "(10-10)", "contact": "VB2"}, "name": "VB₂ on ZnO(10-10)", "semiconductor": "ZnO", "semiconductor_face": "(10-10)", "contact": "VB2", "contact_structure": "relaxed from COD 2107290", "contact_space_group": "P6/mmm", "spin": "none, so any magnetic order is left out", "terminating_element": null, "segregated_element": null, "method": "Periodic cells of alternating semiconductor and contact, each with two interfaces and its own orientation of the contact, which takes the strain. The learned potential PET-MAD chose each cell's endings and arrangement. Our DFT code then relaxed all but the semiconductor's middle in r²SCAN (PAW, 480 eV). A barrier joins r²SCAN's Fermi level to the bulk's HSE06 band edges through the electrostatic potential in that middle, with spin–orbit coupling in the valence edge. It and the interface energy are means of the cell's two interfaces. The interface energy is against the bulk semiconductor and the strained contact, whose strain energy is the learned potential's, at the chemical potentials given, which are in the middle of any range that is left free, and against the pure element for any added atoms. That with no reservoir has each cell at the potentials that favour it least, of those that the two crystals allow. A relaxation has settled once its forces are under 0.12 eV/Å and the next step promises under 0.03 eV, or once they are under 0.35 eV/Å and two steps have gained under 0.03 eV.", "check_against_measurements": {"summary": "This method failed its comparison with measurements on such contacts. Against published electron barriers of 28 contacts on ZnO and β-Ga₂O₃, it was 0.57 eV off (root mean square), and 0.28 eV too low on average. The difference between two contacts was 0.75 eV off, which is worse than the 0.25 eV of predicting none, as it makes barriers vary with the metal far more than measured ones do. Compounds and interface energies are unchecked. That comparison came before the search was made to favour stoichiometric faces, and a rerun of most of its cases was still worse than predicting none. The calculated gaps of ZnO and β-Ga₂O₃ are only 2.50 and 4.19 eV, against a measured 3.35 (as quoted in Allen's thesis, University of Canterbury, 2008) and 4.88 (as quoted by Mock et al., Physical Review B 96, 245205, 2017), so hole barriers are probably too low. So these values are this method's, and aren't known to be a real contact's.", "properties": {}}, "notes": ["every interface is clean and at 0 K; the search lets the outer 3 to 4 Å of each crystal mix, which for a reactive metal can take up most or all of the contact, as that may be only 11 Å thick", "the search is short and can miss the lowest arrangement, and the barriers have no image lowering or band bending", "the k-mesh is shifted to leave out the zone's centre, so states at a band's very edge aren't sampled; a negative barrier means that the Fermi level lies in the band, and its size is rough", "VASP supplied the band edges' small steps from the k-mesh to the true extrema, and the spin–orbit shift", "in choosing the cells, any more or less O than a stoichiometric face has was priced at whichever end of the semiconductor's range of chemical potentials favours it least"], "caution": "Some of these results are doubtful; see the notes after them.", "electron_barrier_eV": -0.29, "hole_barrier_eV": 2.79, "hse06_band_gap_eV": 2.5, "interface_energy_J_per_m2": 2.13, "interface_energy_with_no_reservoir_J_per_m2": 2.68, "values_are": "means over the cells", "cells_without_a_result": 0, "barrier_standard_error_eV": 0.19, "barrier_standard_error_is": "from the 0.27 eV by which such a contact's cells usually scatter", "chemical_potentials_against_the_elements_eV": {"Zn": -1.64, "O": -1.64, "V": -1.16, "B": -0.58}, "cells": [{"contact_face": "(11-21)", "contact_strains_percent": [0.4, -3.0], "area_angstrom2": 67.7, "formula": "B72O64V40Zn64", "electron_barrier_eV": -0.32, "hole_barrier_eV": 2.82, "interface_energy_J_per_m2": 2.2, "k_mesh": [4, 4, 1], "largest_force_eV_per_angstrom": 0.114, "relaxation_settled": true, "thickest_mixed_layer_angstrom": 0.0, "contact_atoms": 112, "contact_atoms_over_3.6_angstrom_from_the_semiconductors": 80, "structure_from_the_learned_potential": {"lattice_angstrom": [[6.478, 5.226, 0.0], [-6.478, 5.226, 0.0], [1.175, 1.361, 35.98]], "species": ["V", "V", "V", "V", "B", "B", "B", "B", "B", "B", "B", "B", "V", "V", "V", "V", "B", "B", "B", "B", "B", "B", "B", "B", "V", "V", "V", "V", "Zn", "Zn", "Zn", "Zn", "O", "O", "O", "O", "O", "Zn", "O", "Zn", "O", "O", "Zn", "Zn", "O", "Zn", "Zn", "O", "Zn", "O", "O", "Zn", "O", "O", "O", "O", "Zn", "Zn", "Zn", "Zn", "Zn", "O", "Zn", "O", "Zn", "O", "Zn", "O", "Zn", "O", "Zn", "O", "Zn", "O", "Zn", "O", "Zn", "O", "Zn", "O", "Zn", "O", "Zn", "O", "Zn", "O", "Zn", "O", "Zn", "O", "Zn", "O", "Zn", "O", "Zn", "O", "Zn", "O", "Zn", "O", "Zn", "O", "Zn", "O", "Zn", "O", "Zn", "O", "Zn", "O", "Zn", "O", "Zn", "O", "Zn", "O", "Zn", "O", "Zn", "O", "Zn", "O", "Zn", "O", "Zn", "Zn", "Zn", "Zn", "O", "O", "O", "O", "Zn", "O", "O", "Zn", "O", "Zn", "Zn", "O", "Zn", "Zn", "O", "O", "O", "Zn", "Zn", "O", "O", "O", "O", "O", "Zn", "Zn", "Zn", "Zn", "V", "V", "V", "V", "B", "B", "B", "B", "B", "B", "B", "B", "V", "V", "V", "V", "B", "B", "B", "B", "B", "B", "B", "B", "V", "V", "V", "V", "B", "B", "B", "B", "B", "B", "B", "B", "V", "V", "V", "V", "B", "B", "B", "B", "B", "B", "B", "B", "V", "V", "V", "V", "B", "B", "B", "B", "B", "B", "B", "B", "V", "V", "V", "V", "B", "B", "B", "B", "B", "B", "B", "B", "V", "V", "V", "V", "B", "B", "B", "B", "B", "B", "B", "B"], "cartesian_positions_angstrom": [[-3.259, 7.16, -14.702], [-1.643, 3.251, -14.669], [1.596, 5.859, -14.638], [-0.03, 9.773, -14.628], [1.932, 3.668, -14.013], [-2.94, 4.995, -14.003], [0.309, 4.124, -14.003], [-1.314, 8.047, -13.992], [-4.578, 5.422, -13.954], [0.317, 7.602, -13.934], [5.16, 6.304, -13.933], [3.528, 6.744, -13.928], [0.63, 1.951, -13.392], [-0.991, 5.878, -13.374], [3.853, 4.568, -13.36], [2.258, 8.483, -13.346], [2.576, 2.778, -12.699], [-2.294, 7.604, -12.69], [-0.636, 3.727, -12.667], [-2.297, 4.194, -12.643], [0.919, 6.734, -12.53], [2.577, 6.301, -12.524], [-5.518, 5.032, -12.521], [5.785, 5.513, -12.498], [-3.509, 5.958, -12.067], [-1.916, 2.138, -12.04], [-0.452, 8.497, -12.03], [1.336, 4.365, -12.016], [-1.258, 5.035, -10.778], [4.863, 5.302, -10.439], [1.658, 6.347, -10.405], [-5.09, 4.818, -10.381], [1.522, 3.68, -10.342], [-1.417, 8.532, -10.312], [-1.616, 2.979, -10.299], [-3.394, 6.029, -10.238], [1.598, 8.246, -9.737], [3.209, 2.775, -9.688], [-0.125, 5.842, -9.412], [0.137, 2.545, -9.435], [3.317, 5.876, -9.353], [0.051, 0.581, -9.341], [-3.066, 2.643, -9.086], [-0.199, 7.765, -9.018], [3.239, 3.15, -7.706], [0.002, 5.155, -7.557], [3.232, 5.157, -7.527], [0.01, 3.182, -7.567], [-0.014, 10.453, -7.46], [-3.192, 3.238, -7.283], [-0.043, 8.489, -7.273], [-3.239, 5.132, -7.076], [1.61, 5.792, -6.596], [-1.573, 5.854, -6.552], [4.827, 5.809, -6.548], [-4.88, 5.88, -6.532], [1.652, 2.642, -6.601], [-1.728, 7.839, -6.514], [-1.514, 2.541, -6.478], [1.599, 7.761, -6.474], [1.622, 5.218, -4.67], [1.626, 3.234, -4.734], [-1.601, 5.23, -4.625], [-1.607, 3.256, -4.671], [4.852, 5.217, -4.649], [-1.639, 8.465, -4.677], [-4.874, 5.228, -4.618], [1.623, 8.48, -4.658], [0.0, 2.62, -3.74], [0.0, 0.64, -3.74], [-3.239, 2.62, -3.74], [3.239, 5.866, -3.74], [3.239, 2.62, -3.74], [-3.239, 5.866, -3.74], [0.0, 7.846, -3.74], [0.0, 5.866, -3.74], [3.239, 5.233, -1.87], [3.239, 3.253, -1.87], [0.0, 5.233, -1.87], [0.0, 3.253, -1.87], [0.0, 0.008, -1.87], [0.0, 8.479, -1.87], [-3.239, 5.233, -1.87], [-3.239, 3.253, -1.87], [1.619, 2.62, -0.935], [-4.858, 5.866, -0.935], [-1.619, 2.62, -0.935], [4.858, 5.866, -0.935], [-1.619, 7.846, -0.935], [-1.619, 5.866, -0.935], [1.619, 7.846, -0.935], [1.619, 5.866, -0.935], [4.858, 5.233, 0.935], [-1.619, 8.479, 0.935], [1.619, 5.233, 0.935], [1.619, 3.253, 0.935], [-4.858, 5.233, 0.935], [1.619, 8.479, 0.935], [-1.619, 5.233, 0.935], [-1.619, 3.253, 0.935], [3.239, 2.62, 1.87], [-3.239, 5.866, 1.87], [0.0, 2.62, 1.87], [0.0, 0.64, 1.87], [0.0, 7.846, 1.87], [0.0, 5.866, 1.87], [-3.239, 2.62, 1.87], [3.239, 5.866, 1.87], [0.0, 0.008, 3.74], [0.0, 8.479, 3.74], [3.239, 5.233, 3.74], [3.239, 3.253, 3.74], [-3.239, 5.233, 3.74], [-3.239, 3.253, 3.74], [0.0, 5.233, 3.74], [0.0, 3.253, 3.74], [-1.626, 7.841, 4.662], [-1.637, 5.862, 4.665], [1.624, 2.607, 4.663], [-4.852, 5.849, 4.722], [1.604, 7.844, 4.623], [1.627, 5.87, 4.659], [-1.602, 2.611, 4.623], [4.866, 5.862, 4.685], [1.621, 5.155, 6.476], [4.934, 5.158, 6.506], [-1.718, 5.236, 6.5], [-4.82, 5.259, 6.587], [1.604, 8.498, 6.536], [-1.662, 8.425, 6.566], [-1.58, 3.248, 6.541], [1.613, 3.188, 6.576], [3.244, 7.753, 7.101], [-0.027, 5.89, 7.249], [3.274, 5.865, 7.355], [-0.011, 7.847, 7.457], [0.014, 0.566, 7.543], [0.006, 2.538, 7.526], [-3.271, 7.794, 7.557], [-3.229, 5.773, 7.682], [-0.199, 5.126, 8.974], [3.35, 5.324, 9.193], [0.021, 8.437, 9.35], [-0.116, 3.218, 9.357], [3.247, 3.335, 9.364], [-6.298, 5.177, 9.41], [-3.223, 5.314, 9.639], [1.514, 5.653, 9.836], [-3.422, 3.377, 10.225], [-1.42, 5.895, 10.259], [-4.865, 6.276, 10.267], [4.922, 5.596, 10.309], [-1.68, 7.842, 10.307], [1.285, 7.505, 10.48], [1.606, 3.765, 10.547], [-1.131, 2.386, 10.773], [1.513, 1.66, 11.974], [-0.289, 5.798, 11.978], [4.718, 4.699, 12.002], [-3.383, 3.24, 12.037], [0.202, 3.613, 12.463], [3.384, 2.818, 12.516], [1.766, 6.732, 12.533], [-1.451, 7.672, 12.527], [-1.455, 4.072, 12.569], [3.404, 6.331, 12.612], [-6.296, 5.371, 12.643], [-4.672, 4.905, 12.649], [2.116, 4.546, 13.291], [0.491, 8.472, 13.338], [-2.76, 5.845, 13.337], [-1.119, 1.932, 13.365], [-0.824, 6.739, 13.885], [0.817, 2.805, 13.894], [0.811, 6.29, 13.898], [2.448, 2.371, 13.914], [4.045, 5.441, 13.945], [-2.393, 3.679, 13.964], [5.674, 4.991, 13.967], [-4.029, 4.107, 13.991], [-0.465, 4.559, 14.607], [-2.102, 8.482, 14.614], [2.758, 7.17, 14.637], [-5.332, 5.856, 14.653], [-1.764, 2.819, 15.303], [-3.394, 6.744, 15.28], [1.458, 5.436, 15.264], [-0.161, 9.343, 15.298], [-0.134, 2.39, 15.282], [-1.766, 6.303, 15.269], [3.083, 4.988, 15.282], [1.465, 8.903, 15.308], [-3.062, 4.568, 15.98], [1.794, 3.264, 15.954], [0.172, 7.177, 15.953], [5.032, 5.873, 15.974], [0.497, 1.531, 16.635], [-1.124, 5.444, 16.62], [3.731, 4.139, 16.628], [2.115, 8.054, 16.643], [-4.354, 6.315, 16.637], [0.502, 5.006, 16.62], [-1.123, 8.922, 16.634], [-2.735, 2.394, 16.641], [-0.794, 3.272, 17.309], [-2.416, 7.189, 17.296], [2.441, 5.883, 17.298], [0.823, 9.803, 17.311], [-3.714, 5.455, 17.978], [1.142, 4.148, 17.966], [-0.474, 8.067, 17.968], [4.385, 6.763, 17.978], [-2.086, 5.016, 17.974], [2.768, 3.707, 17.966], [1.15, 7.626, 17.973], [-0.468, 1.099, 17.977], [1.47, 1.976, 18.642], [-0.147, 5.893, 18.633], [4.712, 4.589, 18.639], [-3.386, 3.282, 18.654], [-1.448, 4.156, 19.319], [3.408, 2.844, 19.304], [1.796, 6.773, 19.311], [0.178, 0.245, 19.317], [0.18, 3.717, 19.315], [-1.439, 7.633, 19.298], [3.418, 6.336, 19.312], [-4.677, 5.027, 19.328], [-2.741, 5.899, 19.979], [2.121, 4.593, 19.968], [0.507, 8.518, 19.979], [-1.12, 1.988, 19.993], [0.815, 2.855, 20.667], [-0.792, 6.783, 20.64], [4.068, 5.485, 20.645], [-4.035, 4.169, 20.68], [2.443, 2.41, 20.657], [0.834, 6.348, 20.646], [5.693, 5.046, 20.653], [-2.408, 3.728, 20.679]]}, "structure_relaxed_in_r2scan": {"lattice_angstrom": [[6.478, 5.226, 0.0], [-6.478, 5.226, 0.0], [1.175, 1.373, 36.007]], "species": ["V", "V", "V", "V", "B", "B", "B", "B", "B", "B", "B", "B", "V", "V", "V", "V", "B", "B", "B", "B", "B", "B", "B", "B", "V", "V", "V", "V", "Zn", "Zn", "Zn", "Zn", "O", "O", "O", "O", "O", "Zn", "O", "Zn", "O", "O", "Zn", "Zn", "O", "Zn", "Zn", "O", "Zn", "O", "O", "Zn", "O", "O", "O", "O", "Zn", "Zn", "Zn", "Zn", "Zn", "O", "Zn", "O", "Zn", "O", "Zn", "O", "Zn", "O", "Zn", "O", "Zn", "O", "Zn", "O", "Zn", "O", "Zn", "O", "Zn", "O", "Zn", "O", "Zn", "O", "Zn", "O", "Zn", "O", "Zn", "O", "Zn", "O", "Zn", "O", "Zn", "O", "Zn", "O", "Zn", "O", "Zn", "O", "Zn", "O", "Zn", "O", "Zn", "O", "Zn", "O", "Zn", "O", "Zn", "O", "Zn", "O", "Zn", "O", "Zn", "O", "Zn", "O", "Zn", "Zn", "Zn", "Zn", "O", "O", "O", "O", "Zn", "O", "O", "Zn", "O", "Zn", "Zn", "O", "Zn", "Zn", "O", "O", "O", "Zn", "Zn", "O", "O", "O", "O", "O", "Zn", "Zn", "Zn", "Zn", "V", "V", "V", "V", "B", "B", "B", "B", "B", "B", "B", "B", "V", "V", "V", "V", "B", "B", "B", "B", "B", "B", "B", "B", "V", "V", "V", "V", "B", "B", "B", "B", "B", "B", "B", "B", "V", "V", "V", "V", "B", "B", "B", "B", "B", "B", "B", "B", "V", "V", "V", "V", "B", "B", "B", "B", "B", "B", "B", "B", "V", "V", "V", "V", "B", "B", "B", "B", "B", "B", "B", "B", "V", "V", "V", "V", "B", "B", "B", "B", "B", "B", "B", "B"], "cartesian_positions_angstrom": [[-3.26, 7.146, -14.713], [-1.649, 3.228, -14.678], [1.595, 5.851, -14.636], [-0.038, 9.767, -14.646], [1.929, 3.662, -14.022], [-2.945, 4.993, -14.014], [0.307, 4.114, -14.023], [-1.318, 8.043, -13.996], [-4.582, 5.419, -13.97], [0.307, 7.596, -13.946], [5.159, 6.295, -13.95], [3.526, 6.734, -13.955], [0.629, 1.95, -13.407], [-0.993, 5.877, -13.376], [3.856, 4.576, -13.392], [2.244, 8.487, -13.347], [2.571, 2.771, -12.7], [-2.289, 7.603, -12.688], [-0.644, 3.698, -12.686], [-2.303, 4.183, -12.651], [0.922, 6.716, -12.553], [2.58, 6.296, -12.549], [-5.52, 5.023, -12.536], [5.779, 5.508, -12.508], [-3.516, 5.96, -12.089], [-1.926, 2.144, -12.049], [-0.443, 8.523, -12.047], [1.317, 4.394, -12.04], [-1.33, 5.056, -10.72], [4.881, 5.312, -10.424], [1.655, 6.309, -10.373], [-5.073, 4.835, -10.38], [1.542, 3.71, -10.334], [-1.429, 8.553, -10.299], [-1.592, 3.006, -10.265], [-3.356, 6.006, -10.222], [1.587, 8.247, -9.747], [3.207, 2.773, -9.692], [-0.136, 5.864, -9.393], [0.16, 2.57, -9.448], [3.334, 5.9, -9.344], [0.076, 0.605, -9.332], [-3.072, 2.668, -9.111], [-0.202, 7.788, -9.021], [3.242, 3.149, -7.695], [0.005, 5.157, -7.564], [3.236, 5.156, -7.543], [0.011, 3.19, -7.552], [-0.014, 10.466, -7.472], [-3.193, 3.261, -7.293], [-0.042, 8.505, -7.262], [-3.238, 5.16, -7.137], [1.615, 5.801, -6.595], [-1.576, 5.86, -6.551], [4.825, 5.818, -6.546], [-4.872, 5.886, -6.53], [1.65, 2.646, -6.603], [-1.721, 7.844, -6.511], [-1.525, 2.551, -6.491], [1.606, 7.772, -6.49], [1.622, 5.223, -4.682], [1.626, 3.24, -4.723], [-1.601, 5.23, -4.64], [-1.607, 3.256, -4.666], [4.853, 5.222, -4.661], [-1.638, 8.47, -4.664], [-4.874, 5.228, -4.635], [1.623, 8.479, -4.655], [0.0, 2.62, -3.74], [0.0, 0.64, -3.74], [-3.239, 2.62, -3.74], [3.239, 5.866, -3.74], [3.239, 2.62, -3.74], [-3.239, 5.866, -3.74], [0.0, 7.846, -3.74], [0.0, 5.866, -3.74], [3.239, 5.233, -1.87], [3.239, 3.253, -1.87], [0.0, 5.233, -1.87], [0.0, 3.253, -1.87], [0.0, 0.008, -1.87], [0.0, 8.479, -1.87], [-3.239, 5.233, -1.87], [-3.239, 3.253, -1.87], [1.619, 2.62, -0.935], [-4.858, 5.866, -0.935], [-1.619, 2.62, -0.935], [4.858, 5.866, -0.935], [-1.619, 7.846, -0.935], [-1.619, 5.866, -0.935], [1.619, 7.846, -0.935], [1.619, 5.866, -0.935], [4.858, 5.233, 0.935], [-1.619, 8.479, 0.935], [1.619, 5.233, 0.935], [1.619, 3.253, 0.935], [-4.858, 5.233, 0.935], [1.619, 8.479, 0.935], [-1.619, 5.233, 0.935], [-1.619, 3.253, 0.935], [3.239, 2.62, 1.87], [-3.239, 5.866, 1.87], [0.0, 2.62, 1.87], [0.0, 0.64, 1.87], [0.0, 7.846, 1.87], [0.0, 5.866, 1.87], [-3.239, 2.62, 1.87], [3.239, 5.866, 1.87], [0.0, 0.008, 3.74], [0.0, 8.479, 3.74], [3.239, 5.233, 3.74], [3.239, 3.253, 3.74], [-3.239, 5.233, 3.74], [-3.239, 3.253, 3.74], [0.0, 5.233, 3.74], [0.0, 3.253, 3.74], [-1.626, 7.843, 4.67], [-1.637, 5.865, 4.655], [1.624, 2.609, 4.673], [-4.852, 5.853, 4.713], [1.605, 7.842, 4.636], [1.628, 5.868, 4.655], [-1.603, 2.612, 4.638], [4.867, 5.862, 4.678], [1.632, 5.161, 6.488], [4.922, 5.16, 6.511], [-1.714, 5.238, 6.498], [-4.814, 5.261, 6.589], [1.613, 8.5, 6.533], [-1.665, 8.425, 6.564], [-1.579, 3.252, 6.543], [1.621, 3.192, 6.576], [3.246, 7.774, 7.154], [-0.024, 5.896, 7.234], [3.278, 5.88, 7.36], [-0.007, 7.849, 7.459], [0.013, 0.57, 7.52], [0.013, 2.536, 7.533], [-3.269, 7.784, 7.577], [-3.223, 5.768, 7.678], [-0.187, 5.123, 8.963], [3.367, 5.336, 9.21], [0.052, 8.442, 9.332], [-0.104, 3.224, 9.351], [3.272, 3.343, 9.363], [-6.304, 5.185, 9.396], [-3.22, 5.3, 9.662], [1.522, 5.659, 9.822], [-3.364, 3.344, 10.216], [-1.406, 5.886, 10.246], [-4.866, 6.274, 10.243], [4.938, 5.604, 10.292], [-1.644, 7.837, 10.294], [1.304, 7.502, 10.475], [1.618, 3.762, 10.53], [-1.156, 2.353, 10.744], [1.479, 1.659, 11.964], [-0.3, 5.779, 11.98], [4.688, 4.626, 12.04], [-3.386, 3.228, 12.048], [0.179, 3.619, 12.474], [3.37, 2.796, 12.528], [1.761, 6.729, 12.535], [-1.466, 7.646, 12.538], [-1.474, 4.094, 12.584], [3.398, 6.315, 12.596], [-6.309, 5.38, 12.646], [-4.677, 4.91, 12.641], [2.104, 4.525, 13.279], [0.477, 8.461, 13.332], [-2.765, 5.828, 13.368], [-1.132, 1.928, 13.346], [-0.828, 6.737, 13.896], [0.804, 2.802, 13.9], [0.806, 6.291, 13.899], [2.43, 2.363, 13.921], [4.037, 5.436, 13.938], [-2.41, 3.681, 13.974], [5.664, 4.992, 13.967], [-4.044, 4.109, 13.995], [-0.478, 4.567, 14.602], [-2.112, 8.481, 14.615], [2.745, 7.177, 14.632], [-5.34, 5.868, 14.647], [-1.774, 2.819, 15.298], [-3.403, 6.742, 15.282], [1.448, 5.434, 15.261], [-0.17, 9.344, 15.293], [-0.146, 2.397, 15.278], [-1.771, 6.308, 15.273], [3.075, 4.995, 15.278], [1.455, 8.907, 15.308], [-3.071, 4.576, 15.977], [1.782, 3.273, 15.95], [0.164, 7.186, 15.946], [5.022, 5.884, 15.964], [0.487, 1.531, 16.632], [-1.133, 5.442, 16.621], [3.721, 4.139, 16.625], [2.106, 8.054, 16.644], [-4.362, 6.313, 16.638], [0.494, 5.003, 16.62], [-1.13, 8.921, 16.633], [-2.743, 2.394, 16.641], [-0.807, 3.273, 17.314], [-2.426, 7.188, 17.303], [2.433, 5.884, 17.298], [0.811, 9.805, 17.311], [-3.723, 5.456, 17.987], [1.135, 4.147, 17.972], [-0.482, 8.067, 17.974], [4.378, 6.766, 17.984], [-2.092, 5.02, 17.983], [2.764, 3.71, 17.973], [1.145, 7.63, 17.983], [-0.472, 1.104, 17.984], [1.469, 1.98, 18.646], [-0.147, 5.898, 18.645], [4.707, 4.588, 18.653], [-3.39, 3.283, 18.669], [-1.453, 4.164, 19.334], [3.403, 2.85, 19.319], [1.791, 6.776, 19.325], [0.173, 0.253, 19.332], [0.175, 3.723, 19.33], [-1.442, 7.639, 19.314], [3.416, 6.34, 19.327], [-4.679, 5.033, 19.346], [-2.743, 5.892, 20.003], [2.115, 4.587, 19.988], [0.504, 8.514, 19.998], [-1.123, 1.981, 20.006], [0.811, 2.856, 20.682], [-0.795, 6.783, 20.66], [4.064, 5.483, 20.661], [-4.042, 4.171, 20.7], [2.441, 2.423, 20.679], [0.831, 6.352, 20.664], [5.691, 5.049, 20.672], [-2.413, 3.738, 20.699]]}}, {"contact_face": "(11-21)", "contact_strains_percent": [1.1, -3.7], "area_angstrom2": 33.8, "formula": "B40O28V18Zn28", "electron_barrier_eV": -0.25, "hole_barrier_eV": 2.75, "interface_energy_J_per_m2": 2.06, "k_mesh": [6, 4, 1], "largest_force_eV_per_angstrom": 0.073, "relaxation_settled": true, "thickest_mixed_layer_angstrom": 0.0, "contact_atoms": 58, "contact_atoms_over_3.6_angstrom_from_the_semiconductors": 34, "structure_from_the_learned_potential": {"lattice_angstrom": [[0.0, 5.226, 0.0], [-6.478, 0.0, 0.0], [1.873, 0.006, 33.112]], "species": ["B", "B", "B", "B", "V", "V", "B", "B", "B", "B", "V", "V", "B", "B", "B", "B", "O", "O", "Zn", "Zn", "Zn", "Zn", "O", "O", "O", "O", "Zn", "Zn", "Zn", "O", "Zn", "O", "Zn", "O", "Zn", "O", "Zn", "O", "Zn", "O", "Zn", "O", "Zn", "O", "Zn", "O", "Zn", "O", "Zn", "O", "Zn", "O", "Zn", "O", "Zn", "O", "Zn", "O", "Zn", "O", "Zn", "Zn", "O", "O", "O", "O", "Zn", "Zn", "Zn", "Zn", "O", "O", "B", "B", "B", "B", "V", "V", "B", "B", "B", "B", "V", "V", "B", "B", "B", "B", "V", "V", "B", "B", "B", "B", "V", "V", "B", "B", "B", "B", "V", "V", "B", "B", "B", "B", "V", "V", "B", "B", "B", "B", "V", "V"], "cartesian_positions_angstrom": [[-5.827, 3.146, -13.214], [-2.59, 2.291, -13.207], [-5.831, 4.901, -13.189], [-2.594, 0.538, -13.186], [-3.9, 4.015, -12.578], [-0.661, 1.422, -12.574], [-5.221, 2.274, -11.821], [-1.981, 3.163, -11.815], [-1.992, 4.893, -11.807], [-5.229, 0.543, -11.802], [-0.034, 4.047, -11.288], [-3.276, 1.396, -11.268], [-4.626, 3.17, -10.529], [-1.37, 2.258, -10.52], [-1.259, 0.574, -10.467], [-4.5, 4.854, -10.455], [-0.654, 5.04, -9.474], [-3.884, 0.389, -9.46], [-3.077, 2.764, -9.21], [-6.372, 2.74, -9.171], [-3.303, 5.223, -7.545], [-0.062, 5.193, -7.514], [-3.172, 3.24, -7.401], [-6.405, 3.198, -7.349], [-1.682, 0.6, -6.606], [-4.917, 0.592, -6.591], [-1.569, 2.568, -6.466], [-4.784, 2.56, -6.465], [-4.862, 0.007, -4.66], [-4.85, 3.255, -4.663], [-1.625, 0.012, -4.665], [-1.615, 3.26, -4.663], [0.0, 2.62, -3.74], [0.0, 0.64, -3.74], [-3.239, 2.62, -3.74], [-3.239, 0.64, -3.74], [-3.239, 0.008, -1.87], [-3.239, 3.253, -1.87], [0.0, 0.008, -1.87], [0.0, 3.253, -1.87], [-4.858, 2.62, -0.935], [-4.858, 0.64, -0.935], [-1.619, 2.62, -0.935], [-1.619, 0.64, -0.935], [-1.619, 0.008, 0.935], [-1.619, 3.253, 0.935], [-4.858, 0.008, 0.935], [-4.858, 3.253, 0.935], [-3.239, 2.62, 1.87], [-3.239, 0.64, 1.87], [0.0, 2.62, 1.87], [0.0, 0.64, 1.87], [0.0, 0.008, 3.74], [0.0, 3.253, 3.74], [-3.239, 0.008, 3.74], [-3.239, 3.253, 3.74], [-1.615, 2.62, 4.661], [-1.628, 0.642, 4.661], [-4.853, 2.626, 4.666], [-4.862, 0.647, 4.661], [-1.695, 5.174, 6.464], [-4.91, 5.182, 6.464], [-1.559, 3.206, 6.591], [-4.795, 3.214, 6.604], [-0.072, 0.585, 7.35], [-3.307, 0.629, 7.398], [-6.415, 2.581, 7.514], [-3.174, 2.613, 7.543], [-0.114, 0.126, 9.173], [-3.404, 0.157, 9.21], [-2.603, 3.0, 9.461], [-5.828, 2.434, 9.474], [-1.984, 2.245, 10.458], [-5.225, 3.19, 10.472], [-5.11, 4.875, 10.521], [-1.854, 0.559, 10.528], [-3.201, 4.013, 11.269], [-6.444, 1.439, 11.288], [-1.249, 3.16, 11.802], [-4.485, 2.285, 11.808], [-4.496, 0.556, 11.816], [-1.257, 4.891, 11.823], [-5.818, 4.041, 12.577], [-2.579, 1.408, 12.58], [-3.885, 3.156, 13.187], [-0.649, 2.293, 13.189], [-3.89, 4.909, 13.208], [-0.651, 0.538, 13.214], [-1.96, 4.028, 13.877], [-5.199, 1.419, 13.877], [-3.26, 0.55, 14.548], [-0.023, 3.159, 14.547], [-3.263, 2.29, 14.547], [-0.021, 4.898, 14.549], [-1.325, 1.418, 15.217], [-4.563, 4.03, 15.216], [-2.623, 3.163, 15.885], [-5.86, 0.549, 15.888], [-2.622, 4.899, 15.887], [-5.862, 2.286, 15.885], [-0.684, 4.031, 16.556], [-3.922, 1.418, 16.556], [-1.983, 0.55, 17.229], [-5.224, 3.162, 17.226], [-1.985, 2.287, 17.227], [-5.223, 4.898, 17.229], [-0.042, 1.418, 17.897], [-3.281, 4.031, 17.896], [-1.345, 3.164, 18.566], [-4.582, 0.546, 18.566], [-1.344, 4.903, 18.567], [-4.585, 2.285, 18.564], [-5.883, 4.033, 19.235], [-2.645, 1.417, 19.236]]}, "structure_relaxed_in_r2scan": {"lattice_angstrom": [[0.0, 5.226, 0.0], [-6.478, 0.0, 0.0], [1.915, 0.003, 33.132]], "species": ["B", "B", "B", "B", "V", "V", "B", "B", "B", "B", "V", "V", "B", "B", "B", "B", "O", "O", "Zn", "Zn", "Zn", "Zn", "O", "O", "O", "O", "Zn", "Zn", "Zn", "O", "Zn", "O", "Zn", "O", "Zn", "O", "Zn", "O", "Zn", "O", "Zn", "O", "Zn", "O", "Zn", "O", "Zn", "O", "Zn", "O", "Zn", "O", "Zn", "O", "Zn", "O", "Zn", "O", "Zn", "O", "Zn", "Zn", "O", "O", "O", "O", "Zn", "Zn", "Zn", "Zn", "O", "O", "B", "B", "B", "B", "V", "V", "B", "B", "B", "B", "V", "V", "B", "B", "B", "B", "V", "V", "B", "B", "B", "B", "V", "V", "B", "B", "B", "B", "V", "V", "B", "B", "B", "B", "V", "V", "B", "B", "B", "B", "V", "V"], "cartesian_positions_angstrom": [[-5.827, 3.144, -13.216], [-2.59, 2.295, -13.21], [-5.835, 4.903, -13.195], [-2.599, 0.538, -13.192], [-3.901, 4.012, -12.569], [-0.664, 1.427, -12.568], [-5.22, 2.271, -11.813], [-1.977, 3.167, -11.809], [-1.992, 4.901, -11.795], [-5.231, 0.538, -11.789], [-0.027, 4.052, -11.304], [-3.272, 1.395, -11.288], [-4.618, 3.175, -10.547], [-1.36, 2.257, -10.539], [-1.262, 0.58, -10.462], [-4.505, 4.855, -10.447], [-0.689, 5.054, -9.448], [-3.918, 0.386, -9.438], [-3.039, 2.794, -9.218], [-6.341, 2.743, -9.168], [-3.305, 5.237, -7.561], [-0.063, 5.22, -7.539], [-3.166, 3.259, -7.388], [-6.402, 3.227, -7.336], [-1.689, 0.619, -6.599], [-4.923, 0.61, -6.588], [-1.564, 2.586, -6.471], [-4.78, 2.578, -6.473], [-4.863, 0.009, -4.685], [-4.849, 3.258, -4.644], [-1.625, 0.015, -4.69], [-1.615, 3.263, -4.643], [0.0, 2.62, -3.74], [0.0, 0.64, -3.74], [-3.239, 2.62, -3.74], [-3.239, 0.64, -3.74], [-3.239, 0.008, -1.87], [-3.239, 3.253, -1.87], [0.0, 0.008, -1.87], [0.0, 3.253, -1.87], [-4.858, 2.62, -0.935], [-4.858, 0.64, -0.935], [-1.619, 2.62, -0.935], [-1.619, 0.64, -0.935], [-1.619, 0.008, 0.935], [-1.619, 3.253, 0.935], [-4.858, 0.008, 0.935], [-4.858, 3.253, 0.935], [-3.239, 2.62, 1.87], [-3.239, 0.64, 1.87], [0.0, 2.62, 1.87], [0.0, 0.64, 1.87], [0.0, 0.008, 3.74], [0.0, 3.253, 3.74], [-3.239, 0.008, 3.74], [-3.239, 3.253, 3.74], [-1.615, 2.622, 4.685], [-1.629, 0.645, 4.643], [-4.852, 2.627, 4.69], [-4.863, 0.65, 4.642], [-1.701, 5.191, 6.472], [-4.917, 5.199, 6.471], [-1.558, 3.223, 6.587], [-4.791, 3.232, 6.598], [-0.079, 0.614, 7.336], [-3.314, 0.646, 7.386], [-6.418, 2.607, 7.538], [-3.176, 2.624, 7.56], [-0.149, 0.132, 9.168], [-3.448, 0.182, 9.216], [-2.572, 3.002, 9.438], [-5.801, 2.444, 9.448], [-1.986, 2.245, 10.446], [-5.228, 3.196, 10.461], [-5.13, 4.874, 10.537], [-1.872, 0.566, 10.546], [-3.22, 4.011, 11.288], [-6.465, 1.441, 11.303], [-1.261, 3.154, 11.788], [-4.5, 2.292, 11.794], [-4.515, 0.558, 11.807], [-1.271, 4.886, 11.811], [-5.829, 4.043, 12.567], [-2.592, 1.402, 12.568], [-3.895, 3.154, 13.191], [-0.659, 2.293, 13.193], [-3.903, 4.911, 13.208], [-0.666, 0.535, 13.214], [-1.972, 4.026, 13.884], [-5.21, 1.422, 13.887], [-3.256, 0.549, 14.548], [-0.024, 3.158, 14.55], [-3.262, 2.29, 14.55], [-0.017, 4.897, 14.55], [-1.329, 1.417, 15.221], [-4.567, 4.031, 15.22], [-2.612, 3.165, 15.889], [-5.851, 0.551, 15.893], [-2.612, 4.896, 15.892], [-5.851, 2.282, 15.889], [-0.671, 4.03, 16.566], [-3.91, 1.417, 16.564], [-1.969, 0.552, 17.241], [-5.208, 3.164, 17.237], [-1.97, 2.283, 17.238], [-5.208, 4.895, 17.24], [-0.013, 1.418, 17.91], [-3.252, 4.03, 17.909], [-1.324, 3.162, 18.582], [-4.556, 0.545, 18.58], [-1.318, 4.903, 18.581], [-4.563, 2.285, 18.58], [-5.846, 4.035, 19.243], [-2.607, 1.413, 19.245]]}}], "notes_on_the_results": {"notes": ["at electron barriers under 0.37 eV the Fermi level is inside r²SCAN's own conduction band, whose electrons may hold the barrier up", "the search could add or remove atoms at the chemical potentials given, as if from a reservoir, and the interface energy includes what that gained; had the two crystals been their only source, with pure elements left over, the same cells would give 2.68 J/m², or less if those elements reacted in turn"]}, "run_times": ["structure search with the learned potential PET-MAD, 3 runs (114 to 240 atoms): 569 to 1,107 s each on 16 vCPUs (Intel Xeon).", "r²SCAN relaxation in our DFT code, 2 runs (114 to 240 atoms): 91 to 384 s each on 16 vCPUs (Intel Xeon).", "r²SCAN single point in our DFT code (240 atoms): 1,443 s on 16 vCPUs (AMD EPYC).", "r²SCAN single point in our DFT code (114 atoms): 255 s on 16 vCPUs (AMD EPYC)."]}